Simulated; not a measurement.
{"formula": "GaSnSe2", "space_group": "I4/mcm", "property": "band gap", "method": {"name": "HSE06, without phonons or spin–orbit coupling, but for the values that name the coupling", "program": "dft", "known_error": "In our tests HSE06 closed several narrow gaps, of up to 0.3 eV, and an optical one of 0.75 eV. A zero can also be false where the real crystal has a lower symmetry."}, "notes": ["The calculation keeps the crystal's symmetry, so it could miss a gap that needs orbitals or charges to order, or atoms to pair."], "values": {"band_gap_eV": 0.0, "band_gap_with_spin_orbit_eV": 0.0}, "structure": {"cell": {"a": 8.082, "c": 6.386}, "sites": [["Ga", "4b", 0, 0.5, 0.25], ["Sn", "4c", 0, 0, 0], ["Se", "8h", 0.162, 0.662, 0]], "relaxed_in": "r²SCAN+rVV10", "starting_structure": "a calculated one from the Alexandria database"}, "ground_state": {"method": "r²SCAN+rVV10", "program": "dft", "energy_above_hull_meV_per_atom": 91, "band_gap_eV": 0.0, "band_gap_with_spin_orbit_eV": 0.0, "magnetic_order": "none"}, "notes_on_the_results": {"notes": ["When HSE06 is made self-consistent with spin–orbit coupling, there is still no gap."]}, "run_times": {"this_property": ["HSE06 single point with band energies (8 atoms, 5×5×5 k-mesh, bands at 10 k-points): 24 s on 16 vCPUs (AMD EPYC).", "r²SCAN+SOC single point with band energies (8 atoms, 160 k-points, with a search for the band edges over many further k-points): 19 s on 16 vCPUs (AMD EPYC).", "HSE06+SOC single point with band energies (8 atoms, 5×5×5 k-mesh, bands at 4 k-points): 2.2 min on 32 vCPUs (AMD EPYC).", "r²SCAN single point, 2 runs (8 atoms): 7 s (45 k-points) and 15 s (8×8×8 k-mesh) on 4 vCPUs (AMD EPYC).", "r²SCAN single point with band energies (8 atoms, 6×6×6 k-mesh, bands at 146 k-points): 6 s on 16 vCPUs (AMD EPYC).", "Together these used 84 vCPU-minutes."]}}